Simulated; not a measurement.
{"title": "On fluorinated monoclinic HfO₂(-111), with 18.3 F per nm², one Hf atom takes 1 CO", "sort": "ligand addition", "process": "A model of a step in thermal atomic layer etching. Materials and reagents are varied systematically, so this pair needn't be a known or workable etch.", "surface": "fluorinated monoclinic HfO₂(-111), with 18.3 F per nm². The reacting atom is one of the top Hf atoms, chosen for its bonds to F. As prepared it has 5 F and 3 O as neighbours, of which 1 F is terminal. But the starting surface here is a rebuilt form that a search found, 1.19 eV below the prepared one in r²SCAN+rVV10, in which the Hf atom has already come out onto the surface, 6.3 Å from its site, and has 6 F as neighbours. An O and an F have also traded sites 8 Å from that atom, which gives 0.2 eV of that gain.", "notation": "Each energy is that of its equation's right side less the left, so it's negative where energy is released. What isn't in square brackets is a gas.", "series": [{"series": "On fluorides and fluorinated surfaces, a metal atom takes 1 CO", "what_changes": "the surface", "here": "fluorinated monoclinic HfO₂(-111), with 18.3 F per nm²"}, {"series": "On surfaces of HfO₂ that end in a halide, a metal atom takes 1 CO", "what_changes": "the face or the site", "here": "fluorinated monoclinic HfO₂(-111), with 18.3 F per nm²"}, {"series": "On fluorinated monoclinic HfO₂(-111), with 18.3 F per nm², one Hf atom takes 1 of a neutral base", "what_changes": "the ligand", "here": "CO"}, {"series": "On fluorinated monoclinic HfO₂(-111), with 18.3 F per nm², one Hf atom takes one CO after another", "what_changes": "their number", "here": 1}], "method": {"slab": "The slab was cut from the bulk crystal, with 3 trilayers, of which the lowest is held. Some of the top layer's O were each exchanged for two F, at places that were sought with the learned potential PET-MAD and ranked in r²SCAN+rVV10. That layer is an oxyfluoride, with about a quarter of the F below the surface. Its back has the same ending, which is held too. For this record DFT relaxed all but the 48 held atoms of the slab's 132 (Hf₃₆O₄₈F₄₈), in a periodic cell of 11.87 by 12.09 Å at 114° (1.31 nm²) that is 30 Å high.", "dft": "Plane-wave PAW DFT in our DFT code, with a cutoff of 570 eV (around which the plane waves fade out), the Γ point alone, Gaussian smearing of 0.02 eV and a dipole correction. Each gas is one molecule in a box, at the same cutoff. Structures were converged on r²SCAN+rVV10's own forces, to 0.03 eV/Å unless a doubt says otherwise, by our optimiser, in which a learned potential only chooses the next point. Each energy is then a single point with a search for lower electronic states, magnetic ones included. The values in HSE06-D3(BJ), rev-vdW-DF2, RPBE and ωB97M-V are such single points on r²SCAN+rVV10's structures, and not those methods' own minima or saddles. RPBE has no dispersion term, so can put a state that dispersion binds, as it does a large adsorbed molecule, far too high.", "search": "Each changed surface was searched with the potential PET-MAD-S 1.6, learned from r²SCAN without spin, with D3(BJ) added, in 480 to 816 relaxations from random starts, short hot dynamics, ligands placed anew and hops of anions. Only forms in which every ligand is whole and bonded to the reacting atom, and no other metal atom has moved by over 1.6 Å, were counted. Those counts include a deeper search, from new starts and with more moves of anions, for the starting surface, the surface with 1 CO on its Hf atom and the surface without its Hf atom and 4 F. The prepared surface stays the start unless DFT puts another form over 0.1 eV lower. For the surface with 1 CO on its Hf atom, DFT also relaxed a form that was found from another start, or on the matching slab of Zr. A further search began from a form of the state before that DFT had relaxed. More starts were then made from these states' forms and their relatives' (with other ligands, or more or fewer, on this slab or a like one), and most were first relaxed and ranked with a second learned potential. Such a start led DFT to the given form of [the starting surface] and [the surface without its Hf atom and 4 F]. This record's counts and times leave out that ranking, and the starts that weren't kept. Molecules' shapes and spins were searched with the learned potential OrbMol-v2. DFT relaxed the lowest one or few of each, and its own lowest is given. A lower form may exist."}, "known_errors": ["This sort of step hasn't been checked against measurements on surfaces.", "A search with twice the effort and another seed led DFT to a form of one of the changed surfaces over 0.1 eV lower in 11 of 46 repeated cases (by up to 1.33 eV). Those repeats were made without any deeper search. On halides, slabs with 1.5 to 2.1 times the atoms changed 12 cases' energies by 0.076 eV on average (2.1% of their mean size), and by at most 0.22. VASP, on the same structures and where it found the same total moments, changed 26 cases' energies by 0.035 eV on average (1.3% of their mean size), and by at most 0.18. A finer k-mesh changed 24 cases' energies by 0.007 eV on average (0.2% of their mean size), and by at most 0.08.", "With two or more ligands on the atom, one search alone can miss a far lower form. ", "Molecules and crystals passed our check of the changes between like cases, against measured or tabulated enthalpies, which include the vibrations that these energies lack. r²SCAN+rVV10's mean errors, with their shares of the enthalpies' mean size, were 0.17 eV (5%) for 19 sublimations of halides, 0.10 eV (9%) for 13 gaseous dimers and adducts, 0.31 eV (33%) for 9 gas reactions that each exchange two to four F for Cl (half of it from InF₃ alone) and 0.33 eV (35%) for 4 reactions that form gaseous acetylacetonates. In the first two groups its values mostly lie above the enthalpies. On r²SCAN+rVV10's structures the four shares were 4, 8, 50 and 52% in HSE06-D3(BJ); 11, 10, 39 and 46% in rev-vdW-DF2; 43, 42, 41 and 53% in RPBE; 4, 5, 35 and 24% in ωB97M-V.", "Energies are electronic ones, extrapolated to no smearing, with no zero-point, thermal or entropy terms and no spin–orbit coupling. They hold for this slab and coverage, and the slab's size wasn't varied for this case.", "These are differences between minima. No barrier was calculated, nor any decomposition of the ligands, and each gas is the one written molecule, though some would condense or form larger ones."], "values": [{"quantity": "energy to take up the last ligand", "definition": "[the starting surface] + CO → [the surface with 1 CO on its Hf atom]", "eV": {"r²SCAN+rVV10": -0.43, "HSE06-D3(BJ)": -0.28, "rev-vdW-DF2": -0.16, "RPBE": 0.73, "ωB97M-V": -0.34}, "agreement": "The 4 methods with dispersion agree on the sign, and span 0.27 eV, or 63% of r²SCAN+rVV10's value. RPBE, without dispersion, has the opposite sign to r²SCAN+rVV10."}, {"quantity": "energy for the atom to leave with its ligands", "definition": "[the surface with 1 CO on its Hf atom] → [the surface without its Hf atom and 4 F] + HfF₄(CO)", "eV": {"r²SCAN+rVV10": 2.84, "HSE06-D3(BJ)": 2.56, "rev-vdW-DF2": 2.07, "RPBE": 0.18, "ωB97M-V": 2.89}, "agreement": "The 4 methods with dispersion agree on the sign, and span 0.82 eV, or 29% of r²SCAN+rVV10's value. RPBE, without dispersion, has the same sign as r²SCAN+rVV10."}, {"quantity": "energy for the atom to leave as its plain halide", "definition": "[the starting surface] → [the surface without its Hf atom and 4 F] + HfF₄", "eV": {"r²SCAN+rVV10": 2.78, "HSE06-D3(BJ)": 2.59, "rev-vdW-DF2": 2.19, "RPBE": 1.03, "ωB97M-V": 2.87}, "agreement": "The 4 methods with dispersion agree on the sign, and span 0.68 eV, or 24% of r²SCAN+rVV10's value. RPBE, without dispersion, has the same sign as r²SCAN+rVV10."}, {"quantity": "energy of the whole removal from this site", "definition": "[the starting surface] + CO → [the surface without its Hf atom and 4 F] + HfF₄(CO)", "eV": {"r²SCAN+rVV10": 2.41, "HSE06-D3(BJ)": 2.28, "rev-vdW-DF2": 1.9, "RPBE": 0.91, "ωB97M-V": 2.55}, "agreement": "The 4 methods with dispersion agree on the sign, and span 0.65 eV, or 27% of r²SCAN+rVV10's value. RPBE, without dispersion, has the same sign as r²SCAN+rVV10."}], "notes": ["In the search for the surface with 1 CO on its Hf atom, the learned potential met a form 0.23 eV below the given one, in which a ligand broke up or bonded to another atom than a metal's, and which DFT didn't calculate. That form was passed over, so the state may be metastable.", "With 1 CO, 1 of the surface's own O has changed site. That state's energy includes this, on which the methods can differ much."], "states": {"about": "All of these are r²SCAN+rVV10's, unless a key names another method. An atom's number is its place in the cell, and a bonded neighbour is any atom within about 1.3 times the sum of the covalent radii. A slab's gap and edges are those of the whole thin slab at its k-points, surface states and underside included, so they aren't the material's own. Where a molecule has no bound empty level, its LUMO is a state of its box. The dipole is the whole cell's, and is positive where its positive end is on top. Numbers differ from state to state. Positions are those of the reacting atom, its ligands and their bonded neighbours, or of the atoms around a vacancy, with the vacuum along +z.", "each": [{"state": "the starting surface", "formula": "Hf₃₆O₄₈F₄₈", "other_starts_relaxed_by_dft_lie_higher_by_eV": [0.22, 0.35, 0.62, 0.67, 0.68, 0.76, 0.77, 0.9, 1.19], "bonded_neighbours_Å": {"Hf112": "F127 1.88, F131 1.89, F95 1.89, F125 2.19, F130 2.20, F128 2.22"}, "bonds_that_tie_it_to_the_surface_Å": {"Hf112": [2.19, 2.2, 2.22]}, "bader_charges_e": {"Hf112": 2.85}, "gap_eV": {"r²SCAN+rVV10": 5.09, "HSE06-D3(BJ)": 6.27}, "band_edges_from_the_vacuum_eV": {"r²SCAN+rVV10": {"highest_filled": -9.91, "lowest_empty": -4.83}, "HSE06-D3(BJ)": {"highest_filled": -10.78, "lowest_empty": -4.51}}, "dipole_e_Å": -0.24, "positions_Å": "F95 0.26 -3.77 18.75; Hf112 -0.50 -2.18 18.07; F125 -1.22 -0.74 16.59; F127 -1.98 -1.86 19.19; F128 0.85 -2.43 16.33; F130 -1.84 -3.41 16.84; F131 0.70 -0.86 18.68"}, {"state": "the surface with 1 CO on its Hf atom", "formula": "Hf₃₆CO₄₉F₄₈", "other_starts_relaxed_by_dft_lie_higher_by_eV": [0.29, 0.43, 0.43, 0.61, 0.62, 1.43, 1.44, 1.46, 1.48], "bonded_neighbours_Å": {"Hf112": "F101 1.88, F117 1.88, F130 2.00, F121 2.09, F122 2.11, C133 2.49"}, "bonds_that_tie_it_to_the_surface_Å": {"Hf112": [2.0, 2.09, 2.11]}, "ligands'_bonds_to_metal_atoms_Å": ["CO: C133–Hf112 2.49"], "rise_from_its_starting_place_Å": -0.18, "bader_charges_e": {"Hf112": 2.85, "C133": 1.18, "sum over the ligands": 0.08}, "gap_eV": {"r²SCAN+rVV10": 4.72, "HSE06-D3(BJ)": 6.08}, "band_edges_from_the_vacuum_eV": {"r²SCAN+rVV10": {"highest_filled": -8.73, "lowest_empty": -4.01}, "HSE06-D3(BJ)": {"highest_filled": -9.6, "lowest_empty": -3.52}}, "dipole_e_Å": 0.63, "positions_Å": "F101 0.56 -3.25 18.99; Hf112 -0.47 -2.12 17.89; F117 -1.51 -1.28 19.22; F121 0.92 -2.43 16.37; F122 -1.07 -0.62 16.54; F130 -1.78 -3.32 16.98; C133 1.14 -0.29 18.43; O134 1.80 0.55 18.75"}, {"state": "CO", "formula": "CO", "bader_charges_e": {"C1": 1.21}}, {"state": "the surface without its Hf atom and 4 F", "formula": "Hf₃₅O₄₈F₄₄", "other_starts_relaxed_by_dft_lie_higher_by_eV": [0.29, 0.32, 0.35, 0.35, 0.69, 0.93, 1.0, 1.0, 1.02, 1.18], "bonded_neighbours_Å": {"F124": "Hf105 1.89", "F126": "Hf111 1.89", "F121": "Hf103 1.89", "Hf105": "F124 1.89, F100 2.22, O93 2.11, O110 2.14, O88 2.18, O86 2.21, O80 2.23", "F123": "Hf106 1.90", "Hf112": "F127 1.87, F116 2.10, F99 2.22, F113 2.43, O85 2.05, O110 2.12, O88 2.14", "Hf106": "F123 1.90, F119 2.18, O89 2.10, O108 2.12, O85 2.14, O91 2.23, O79 2.27"}, "gap_eV": {"r²SCAN+rVV10": 5.04, "HSE06-D3(BJ)": 6.23}, "dipole_e_Å": -0.01, "positions_Å": "Hf105 -3.50 9.35 14.50; Hf106 2.61 13.06 14.53; Hf112 -0.61 10.79 15.18; F121 -6.46 10.78 16.63; F123 2.82 12.85 16.41; F124 -3.72 9.42 16.38; F126 -7.11 7.24 16.94"}, {"state": "HfF₄(CO)", "formula": "HfCOF₄", "bonded_neighbours_Å": {"Hf1": "F5 1.89, F3 1.90, F2 1.90, F4 1.90, C6 2.65"}, "bader_charges_e": {"Hf1": 2.77, "F2": -0.71, "F3": -0.71, "F4": -0.71, "F5": -0.7, "C6": 1.2}, "homo_lumo_gap_eV": {"r²SCAN+rVV10": 6.96, "HSE06-D3(BJ)": 8.56}, "positions_Å": "Hf1 8.32 9.16 7.83; F2 9.13 7.71 6.90; F3 6.54 8.85 8.42; F4 9.45 10.01 9.11; F5 8.12 10.48 6.50; C6 8.62 7.31 9.71; O7 8.74 6.53 10.50"}, {"state": "HfF₄", "formula": "HfF₄", "bonded_neighbours_Å": {"Hf1": "F5 1.89, F2 1.89, F4 1.89, F3 1.89"}, "bader_charges_e": {"Hf1": 2.78, "F5": -0.69}}]}, "run_times": ["r²SCAN+rVV10 relaxation in our DFT code, with the learned potential PET-MAD choosing the steps, 36 runs (127 to 134 atoms): 49 to 338 s each on 16 vCPUs (AMD EPYC, AMD EPYC 9755, Intel Xeon, Intel Xeon 6975P-C).", "r²SCAN+rVV10 single point in our DFT code, with a search for lower electronic states, 36 runs (127 to 134 atoms): 107 to 409 s each on 16 vCPUs (AMD EPYC, AMD EPYC 9755, AMD EPYC 9R45, Intel Xeon, Intel Xeon 6975P-C).", "search for low forms with the learned potential PET-MAD and D3(BJ), 9 runs (127 to 134 atoms): 962 to 7,821 s each on 16 vCPUs (AMD EPYC, Intel Xeon).", "search for low forms with the learned potential PET-MAD and D3(BJ), 2 runs (132 atoms): 2,645 to 3,143 s each on 32 vCPUs (AMD EPYC).", "rev-vdW-DF2 single point in our DFT code, with a search for lower electronic states, 4 runs (127 to 134 atoms): 71 to 235 s each on 16 vCPUs (AMD EPYC, AMD EPYC 9755, Intel Xeon).", "RPBE single point in our DFT code, with a search for lower electronic states, 4 runs (127 to 134 atoms): 51 to 153 s each on 16 vCPUs (AMD EPYC, AMD EPYC 9755).", "HSE06-D3(BJ) single point in our DFT code, with a search for lower electronic states, 4 runs (127 to 134 atoms): 23 to 34 s each on one H100.", "ωB97M-V single point in our DFT code, with a search for lower electronic states, 4 runs (127 to 134 atoms): 56 to 69 s each on one H100.", "search for a molecule's low forms with the learned potential OrbMol-v2, 3 runs (3 to 7 atoms): 7 to 22 s each on 8 vCPUs (AMD EPYC, Intel Xeon).", "r²SCAN+rVV10 relaxation of a molecule in our DFT code, with the learned potential OrbMol-v2 choosing the steps, 3 runs (2 to 7 atoms): 11 to 23 s each on 16 vCPUs (AMD EPYC).", "r²SCAN+rVV10 single point of a molecule in our DFT code, with a search for lower electronic states, 3 runs (2 to 7 atoms): 36 to 92 s each on 8 vCPUs (AMD EPYC).", "rev-vdW-DF2 single point of a molecule in our DFT code, with a search for lower electronic states, 3 runs (2 to 7 atoms): 18 to 70 s each on 8 vCPUs (AMD EPYC).", "RPBE single point of a molecule in our DFT code, with a search for lower electronic states, 3 runs (2 to 7 atoms): 11 to 33 s each on 8 vCPUs (AMD EPYC).", "HSE06-D3(BJ) single point of a molecule in our DFT code, with a search for lower electronic states (2 atoms): 18 s on 8 vCPUs (AMD EPYC).", "ωB97M-V single point of a molecule in our DFT code, with a search for lower electronic states (2 atoms): 92 s on 8 vCPUs (AMD EPYC).", "HSE06-D3(BJ) single point of a molecule in our DFT code, with a search for lower electronic states, 2 runs (5 to 7 atoms): 11 to 17 s each on one H200.", "ωB97M-V single point of a molecule in our DFT code, with a search for lower electronic states (7 atoms): 24 s on one H200.", "ωB97M-V single point of a molecule in our DFT code, with a search for lower electronic states (5 atoms): 17 s on one H100."]}